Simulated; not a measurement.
{"formula": "BaCo2GeAs", "space_group": "I4mm", "property": "altermagnetism and spin splitting", "method": {"name": "r²SCAN", "program": "dft", "known_error": "Its classing of a given order agreed with a second analysis for all 137 antiferromagnets in our tests, so it is as sure as the calculated order and structure."}, "notes": ["In the calculated order, spins are opposed in half of the Co–Co pairs at 2.83 Å and in all at 4.00 Å. The real crystal's pattern can be another.", "The remaining notes are on the crystal's structure and ground state.", "r²SCAN puts the magnetic metals Cr, Fe and Co too low in energy beside many of their compounds, so one that has been made can seem unstable, most of all where that element is among its competing phases.", "r²SCAN can give a metal moments that are too large, or that the real one lacks, and can choose the wrong order."], "caution": "The crystal's structure or ground state is in some doubt; see the notes after the results.", "values": {"is_altermagnet": false, "largest_spin_moment_within_a_sphere_μB": 1.02, "best_other_order_less_best_altermagnet_meV_per_magnetic_atom": -48}, "structure": {"cell": {"a": 3.997, "c": 12.477}, "sites": [["Ba", "2a", 0, 0, 0], ["Co", "4b", 0, 0.5, 0.2457], ["Ge", "2a", 0, 0, 0.3412], ["As", "2a", 0, 0, 0.6529]], "relaxed_in": "r²SCAN", "starting_structure": "a calculated one from the Open Quantum Materials Database"}, "ground_state": {"method": "r²SCAN", "program": "dft", "energy_above_hull_meV_per_atom": 90, "magnetic_order": "antiferromagnetic"}, "notes_on_the_results": {"notes": ["It isn't an altermagnet, since a translation takes one spin's atoms to the other's, which makes the two spins' bands the same at every k-point. Of the orders that were searched, the best altermagnet lies 48 meV per Co higher. That compares the best order of each sort on the structure and k-points of the search's rougher runs, and so leaves out what each gains by relaxing.", "The remaining notes are on the crystal's structure and ground state.", "In its magnetic order, a distortion strains the crystal by up to 0.9%, which is averaged out in the structure that is given."]}}